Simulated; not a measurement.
{"formula": "Cu2ZnSiTe2S2", "space_group": "C2", "property": "point defect", "of": {"defect": "Al on Si's site"}, "method": {"name": "HSE06 supercell at one k-point, with the atoms held where r²SCAN left them after a search in PBEsol, and corrected for its size", "program": "VASP 6.6.1, with our DFT code for the band gap and the permittivities, and pydefect 0.10.1 for the correction"}, "notes": ["Charges from +1 to −1 were calculated, in a supercell of 48 atoms whose images lie 10.5 Å apart. There, at one mean-value k-point, away from Γ, VASP relaxed eight defect structures with PBEsol, and then, with r²SCAN, the best at each charge that the defect held. A relaxation stops, often at its first step in the second functional, once it is predicted to gain under 4 meV more in the first or 8 meV in the second, and that gain is counted. One that runs out of steps may have up to 50 meV left. The size correction (after Kumagai and Oba) uses a static permittivity of 10.8 to 11.4 by axis.", "Only the nearest neighbours are listed, so longer bonds may be left out.", "The remaining notes are on the crystal's structure and ground state.", "r²SCAN puts Cu's and Ag's filled d levels too high, so such a compound's gap is typically 0.6 to 1.1 eV too narrow, and can close."], "caution": "Some of these results are doubtful; see the notes after them.", "structure": {"cell": {"a": 12.405, "b": 5.602, "c": 5.575, "beta": 115.35}, "sites": [["Cu", "4c", 0.2496, 0, 0.3062], ["Zn", "2a", 0, 0.4745, 0], ["Si", "2b", 0, 0.0402, 0.5], ["Te", "4c", 0.1335, 0.7689, 0.871], ["S", "4c", 0.1192, 0.245, 0.383]], "relaxed_in": "r²SCAN", "starting_structure": "a calculated one from the Open Quantum Materials Database"}, "values": {"host_band_gap_eV": 1.78, "stable_charges": [0, -1], "transition_levels": [{"charges": "0/-1", "above_valence_band_eV": null, "below_conduction_band_eV": null}]}, "ground_state": {"method": "r²SCAN", "program": "our DFT code", "energy_above_hull_meV_per_atom": 54, "magnetic_order": "none"}, "notes_on_the_results": {"notes": ["VASP then ran HSE06 on three of the defect's structures and on the perfect cell, with the atoms held. Those are the states that were stable in r²SCAN or might become so, and the hybrid hasn't tested any other charge. The valence-band top is the perfect cell's highest level, moved by r²SCAN's step from its k-point to the true top, and the gap of 1.8 eV is HSE06's by our DFT code. These values leave out spin–orbit coupling, which narrows the ground state's gap by 0.07 eV.", "A carrier is widely spread in the hybrid. In so small a cell its exchange with itself and the size correction then make its level too deep, so that isn't settled. In our tests such acceptors came out 0.15 to 0.35 eV deeper than measured.", "As the Fermi level rises through the gap, the defect's charge goes from 0 to −1. (0/−1) isn't settled, and came out 0.24 eV above the valence-band top and 1.54 eV below the conduction-band bottom. No positive state was found to be stable in the gap (though the crossing (+1/0) lies only 0.09 eV inside the valence band).", "Counting from the valence-band top, the study from r²SCAN's energies, in the same gap, has (0/−1) shallow, about 0.079 eV from the valence-band top by a hydrogen-like model.", "At a charge of −1, it has 2 S at 2.26 Å and 2 Te at 2.60 Å, where Si had 2 S at 2.18 Å and 2 Te at 2.53 Å. At a charge of 0, with one unpaired electron, it has 2 S at 2.27 Å and 2 Te at 2.60 Å, where Si had 2 S at 2.18 Å and 2 Te at 2.53 Å.", "At a charge of 0 a carrier has a wide orbital, which in so small a cell gains up to 0.12 eV too much by exchange with itself, so it may be bound that much less."], "on_the_method": {"known_error": "Only two deep acceptors' levels were checked, which were 0.06 and 0.13 eV deeper than measured."}}, "run_times": {"this_property": ["Our DFT code, r²SCAN single point (8 atoms, 48 k-points): 9 s on 4 vCPUs (Intel Xeon 6975P-C).", "Our DFT code, HSE06 single point with band energies (8 atoms, 100 k-points, bands at 3 k-points): 2.0 min on 16 vCPUs (AMD EPYC).", "Our DFT code, r²SCAN single point with band energies (8 atoms, 135 k-points, bands at 4 k-points): 13 s on 4 vCPUs (AMD EPYC).", "Our DFT code, r²SCAN DFPT Γ-point phonons, permittivity and Born charges with their ground state (8 atoms, 128 k-points, further k-points of its own for the field's response): 2.9 min on 4 vCPUs (AMD EPYC 9R45).", "pydefect, finite-size charge corrections, 10 runs: 2 to 4 s each on 4 vCPUs, summing to 32 s.", "Its runs, timed or not, include those on the perfect crystal, and the semilocal search for the defect's structures."]}}